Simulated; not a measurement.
{"formula": "CrNb2S6", "space_group": "C2/m", "property": "phonon spectrum", "method": {"name": "harmonic phonons by finite displacements in r²SCAN+rVV10", "program": "The DFT code for the forces and phonopy 4.13 for the interpolation, with our own scripts for the force constants and sums", "known_error": "In our tests on crystals that r²SCAN makes magnetic metals, the highest optical frequency at Γ, without any longitudinal shift, was typically 4% from the measured one and at worst 19% (12 crystals), but it gave a stable ferromagnet (hcp Co) a large imaginary mode in two programs."}, "notes": ["The force constants are from frozen waves at 6 distinct wavevectors, on a superlattice that is at least 6 Å across. The softest waves were calculated again with more k-points.", "The electrons are smeared by 0.15 eV, which weakens any anomaly that comes from the Fermi surface.", "The sums over the modes are given whether or not the crystal survives to each temperature, and leave out anharmonicity, thermal expansion, the electrons' part and the spins' part.", "The k-points can move a metal's low modes far: in our tests a denser mesh raised one by half in one metal, and made a large imaginary one real in another.", "An instability that the Fermi surface causes between the calculated wavevectors could be missed, as could a weak one to a uniform strain.", "The Debye temperature is that of a Debye spectrum with the same mean frequency, and can lie far from the usual one, which rests on the sound waves.", "The dispersion's lines are in the reciprocal axes of the conventional cell, and run from Γ up to the wave that doubles the primitive cell. A point with * is interpolated, which is least sure for the lowest branches, and can make a real mode imaginary. On a superlattice under 10 Å across, a low mode with * can be off by half or more, as one was in our test of HfVGe.", "Wavevectors q are in the reciprocal axes of the conventional cell.", "The remaining notes are on the crystal's structure and ground state.", "Without a U, r²SCAN+rVV10 can turn an insulating sulfide or selenide with moments into a metal, as r²SCAN did GaV₄S₈ in our tests, though most such metals had no gap in HSE06 either.", "r²SCAN+rVV10 can give a metal moments that are too large, or that the real one lacks, and can choose the wrong order."], "caution": "Some of these results are doubtful; see the notes after them.", "structure": {"cell": {"a": 15.398, "b": 3.391, "c": 7.18, "beta": 107.96}, "sites": [["Cr", "2a", 0, 0, 0], ["Nb", "4i", 0.3429, 0, 0.6737], ["S", "4i", 0.1631, 0, 0.0827], ["S", "4i", 0.1685, 0, 0.5831], ["S", "4i", 0.4953, 0, 0.2339]], "relaxed_in": "r²SCAN+rVV10", "starting_structure": "a calculated one from the Alexandria database"}, "values": {"has_imaginary_modes": false, "highest_frequency_cm-1": 410, "optical_frequencies_at_gamma_cm-1": [78, 84, 96, 114, 128, 148, 176, 224, 229, 234, 246, 266, 267, 278, 289, 295, 296, 304, 339, 348, 356, 368, 383, 403], "frequencies_at_zone_boundary_cm-1": {"q = (1, 0, 1/2)": [21, 23, 58, 73, 82, 99, 112, 136, 151, 174, 223, 229, 234, 245, 267, 268, 275, 290, 293, 295, 305, 334, 346, 353, 371, 383, 410], "q = (1, 0, 0)": [33, 40, 42, 52, 66, 74, 116, 126, 155, 160, 230, 237, 244, 250, 252, 265, 266, 282, 293, 298, 300, 324, 353, 369, 370, 388, 392], "q = (0, 0, 1/2)": [36, 39, 49, 59, 66, 76, 116, 124, 153, 157, 228, 240, 242, 251, 252, 265, 268, 283, 292, 298, 298, 325, 353, 366, 378, 384, 392], "q = (1/2, 1/2, 0)": [61, 61, 97, 102, 140, 163, 171, 176, 193, 235, 236, 242, 248, 269, 278, 284, 294, 295, 301, 306, 317, 328, 341, 345, 355, 370, 382], "q = (1/2, 1/2, 1/2)": [61, 63, 97, 104, 140, 163, 167, 172, 192, 235, 239, 241, 247, 269, 276, 284, 294, 297, 304, 310, 316, 330, 340, 341, 352, 370, 381]}, "dispersion_cm-1": {"(ζ, 0, 0)": {"ζ = 0": [0, 0, 0, 78, 84, 96, 114, 128, 148, 176, 224, 229, 234, 246, 266, 267, 278, 289, 295, 296, 304, 339, 348, 356, 368, 383, 403], "ζ = 1/2*": [21, 30, 34, 69, 74, 97, 106, 125, 149, 169, 227, 233, 240, 245, 265, 267, 267, 288, 294, 295, 303, 329, 353, 363, 369, 383, 400], "ζ = 1": [33, 40, 42, 52, 66, 74, 116, 126, 155, 160, 230, 237, 244, 250, 252, 265, 266, 282, 293, 298, 300, 324, 353, 369, 370, 388, 392]}, "(0, ζ, 0)": {"ζ = 0": [0, 0, 0, 78, 84, 96, 114, 128, 148, 176, 224, 229, 234, 246, 266, 267, 278, 289, 295, 296, 304, 339, 348, 356, 368, 383, 403], "ζ = 1/2*": [61, 62, 97, 102, 140, 164, 171, 175, 192, 233, 238, 244, 245, 269, 277, 287, 293, 296, 299, 309, 315, 330, 340, 345, 355, 371, 382], "ζ = 1": [33, 40, 42, 52, 66, 74, 116, 126, 155, 160, 230, 237, 244, 250, 252, 265, 266, 282, 293, 298, 300, 324, 353, 369, 370, 388, 392]}, "(0, 0, ζ)": {"ζ = 0": [0, 0, 0, 78, 84, 96, 114, 128, 148, 176, 224, 229, 234, 246, 266, 267, 278, 289, 295, 296, 304, 339, 348, 356, 368, 383, 403], "ζ = 1/4*": [24, 30, 37, 70, 73, 100, 106, 123, 149, 168, 227, 234, 240, 244, 265, 267, 268, 289, 294, 295, 301, 330, 352, 363, 370, 383, 399], "ζ = 1/2": [36, 39, 49, 59, 66, 76, 116, 124, 153, 157, 228, 240, 242, 251, 252, 265, 268, 283, 292, 298, 298, 325, 353, 366, 378, 384, 392]}}, "density_of_states": {"bin_width_cm-1": 25, "percent_of_modes": [0, 2, 7, 6, 4, 5, 8, 2, 2, 11, 9, 14, 8, 8, 7, 6, 0]}, "mean_frequency_cm-1": 235, "mean_frequency_by_element_cm-1": {"Cr": 221, "Nb": 138, "S": 270}, "debye_temperature_of_the_mean_frequency_K": 451, "widest_gap_cm-1": 0, "zero_point_energy_meV_per_atom": 43.7, "vibrational_free_energy_meV_per_atom": {"50 K": 43, "100 K": 41, "200 K": 27, "298 K": 4, "600 K": -108, "1000 K": -314}, "vibrational_entropy_J_per_K_mol_atoms": {"50 K": 2.5, "100 K": 7.6, "200 K": 18.4, "298 K": 26.7, "600 K": 43.0, "1000 K": 55.5}, "isochoric_heat_capacity_J_per_K_mol_atoms": {"50 K": 4.4, "100 K": 11.2, "200 K": 19.3, "298 K": 22.1, "600 K": 24.2, "1000 K": 24.7}, "isochoric_specific_heat_at_298_K_J_per_g_K": 0.462, "mean_on_site_force_constant_N_per_m": {"Cr": 176, "Nb": 156, "S": 149}, "rms_displacement_along_one_axis_at_298_K_Å": {"Cr": 0.091, "Nb": 0.114, "S": 0.094}, "rms_displacement_along_one_axis_at_0_K_Å": {"Cr": 0.044, "Nb": 0.044, "S": 0.049}, "rms_displacement_by_axis_at_298_K_Å": {"Cr": {"a": 0.098, "b": 0.076, "c": 0.098}, "Nb": {"a": 0.121, "b": 0.09, "c": 0.129}, "S": {"a": 0.101, "b": 0.084, "c": 0.099}}}, "ground_state": {"method": "r²SCAN+rVV10", "program": "dft", "energy_above_hull_meV_per_atom": 52, "magnetic_order": "ferromagnetic", "kind_of_order_is_decided_in_this_method": false}, "notes_on_the_results": {"notes": ["The zone's boundary is listed only where a wave doubles the cell. The softest mode there has 45% of its kinetic energy on Nb, 43% on S and 12% on Cr.", "The spectrum has no gap wider than 6 cm⁻¹.", "The displacements are rough, since they rest on long waves that slide layers, chains or molecules past one another.", "The forces are those of its calculated ferromagnetic order at 0 K.", "The remaining notes are on the crystal's structure and ground state.", "The magnetic order is undecided, since the lowest states are too close to rank with confidence."]}, "run_times": {"this_property": ["r²SCAN+rVV10 single point, 92 runs (spin-polarised): from 25 s (9 atoms, 384 k-points) to 2.1 min (18 atoms, 432 k-points) on 16 vCPUs (AMD EPYC), summing to 85 min.", "phonopy, phonon spectrum and thermal properties from given force constants (9 atoms): 2 s on 4 vCPUs (Intel Xeon).", "phonopy, phonon density of states from given force constants (9 atoms): 1 s on 4 vCPUs (Intel Xeon).", "phonopy, phonon dispersion from given force constants (9 atoms): 1 s on 4 vCPUs (Intel Xeon).", "Together these used 23 vCPU-hours."]}}